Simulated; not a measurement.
{"formula": "AgFeO2", "space_group": "P6_3/mmc", "property": "surface energy and band edges", "of": {"face": "(1 0 -1 0)", "termination": "AgO2, with 2 Fe at 0.89 Å beneath it as cut"}, "method": {"name": "r²SCAN+U (U = 2.5 eV on Fe) on a slab, with HSE06 for the band edges that are marked so", "program": "dft", "known_error": "Magnets with a gap are untested, and on ten faces of other crystals ionisation energies were on average 0.8 eV too low in r²SCAN and 0.4 eV off in HSE06, and up to 1.7 and 1.1 too low. No slab in those tests had a U."}, "notes": ["The slab was started in the crystal's magnetic order, and no other was tried at the face.", "The band edges are the crystal's own, and leave out the face's states in the gap.", "The moments are sizes, for each element's outermost atoms, however deep those lie. Each is within a sphere whose radius is about 0.4 of its atom's shortest bond, so a change in that bond at the face changes the value by that alone.", "The cut breaks 10.6 Fe–O (2.03 Å) bonds per nm², besides 10.6 Ag–Ag (3.05 Å) contacts, for the two new faces together.", "With a U, the d or f electrons at a face may have several states, and no other was sought.", "The slab is bare and stoichiometric. A learned potential (PET-OMat) chose its cut and starting positions, from which r²SCAN+U relaxed it, with its middle held. A reconstruction may have been missed.", "The remaining notes are on the crystal's structure and ground state.", "In our tests on oxides, the gap in r²SCAN with a U missed measured ones by 0.5 eV on average, and was about as often too wide as too narrow.", "r²SCAN+U can choose the wrong magnetic order, or give one to a crystal that really has none."], "caution": "The crystal's structure or ground state is in some doubt; see the notes after the results.", "structure": {"cell": {"a": 3.043, "c": 12.448}, "sites": [["Ag", "2c", "1/3", "2/3", 0.25], ["Fe", "2a", 0, 0, 0], ["O", "4f", "1/3", "2/3", 0.0823]], "relaxed_in": "r²SCAN+U (U = 2.5 eV on Fe)", "starting_structure": "a calculated one from the Materials Project", "slab": {"atoms": 64, "thickness_A": 21.1, "surface_cell": {"a": 3.04, "b": 12.45, "gamma": 90.0}}}, "values": {"surface_energy_J_per_m2": 0.82, "ionisation_energy_eV": 5.82, "electron_affinity_eV": 4.16, "ionisation_energy_hse06_eV": 6.38, "electron_affinity_hse06_eV": 3.83, "gap_at_face_eV": 1.35, "filled_surface_states_above_valence_top_eV": 0.31, "tensile_surface_stress_averaged_over_directions_N_per_m": 1.1, "outer_atoms_move_out_from_slab_middle_A": {"O": -0.07, "Ag": -0.04}, "moment_within_spheres_of_topmost_atoms_μB": {"Fe": 3.87}, "their_moment_within_spheres_in_the_crystal_μB": {"Fe": 4.01}}, "ground_state": {"method": "r²SCAN+U", "program": "dft", "energy_above_hull_meV_per_atom": 0, "magnetic_order": "antiferromagnetic"}, "notes_on_the_results": {"notes": ["The remaining notes are on the crystal's structure and ground state.", "In its magnetic order, a distortion strains the crystal by up to 0.2%, which is averaged out in the structure that is given."]}, "run_times": {"this_property": ["The learned potential PET-OMat, first guess at the structure, which DFT may not use (32 atoms): 10 s on 4 vCPUs (Intel Xeon).", "The learned potential PET-OMat, screening and relaxations of candidate slabs, 6 runs: from 12 s (at most 96 atoms) to 5.0 min (at most 170 atoms, 5 faces) on 16 vCPUs, summing to 12 min.", "r²SCAN+U relaxation in a fixed cell, 10 runs (spin-polarised, cell with vacuum): from 39 s (32 atoms, 12 k-points, 5 steps) to 15 min (192 atoms, 4 k-points, 7 steps) on 16 vCPUs (AMD EPYC), summing to 59 min.", "r²SCAN+U single point, 18 runs (spin-polarised): from 16 s (32 atoms, 42 k-points) to 9.7 min (128 atoms, 9 k-points, cell with vacuum) on 16 vCPUs (AMD EPYC), summing to 49 min.", "r²SCAN+U single point (32 atoms, 4 k-points, spin-polarised, cell with vacuum): 31 s on 4 vCPUs (AMD EPYC).", "r²SCAN+U single point (192 atoms, 9 k-points, spin-polarised, cell with vacuum): 11 min on 32 vCPUs (AMD EPYC).", "r²SCAN+U single point with band energies, 4 runs (spin-polarised, cell with vacuum): from 2.6 min (64 atoms, 14 k-points, bands at 23 k-points) to 17 min (192 atoms, 4 k-points, bands at 12 k-points) on 16 vCPUs (AMD EPYC), summing to 43 min.", "r²SCAN+U single point with band energies (32 atoms, 24 k-points, bands at 1 k-point, spin-polarised): 40 s on 4 vCPUs (Intel Xeon).", "r²SCAN+U single point with band energies (192 atoms, 9 k-points, bands at 14 k-points, spin-polarised, cell with vacuum): 19 min on 32 vCPUs (AMD EPYC).", "HSE06 single point with band energies (32 atoms, 24 k-points, bands at 6 k-points, spin-polarised): 95 s on 32 vCPUs (AMD EPYC).", "HSE06 single point, 4 runs (spin-polarised, cell with vacuum): from 71 s (32 atoms, 4 k-points) to 8.9 min (128 atoms, 2 k-points) on 16 vCPUs (AMD EPYC), summing to 23 min.", "HSE06 single point (128 atoms, 4 k-points, spin-polarised, cell with vacuum): 21 min on 32 vCPUs (Intel Xeon).", "Together these used 77 vCPU-hours.", "These runs were for 5 cuts of its faces together."]}}